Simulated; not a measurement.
{"material": "amorphous SiO₂/largely crystalline HfO₂ with an oxide layer of 50% B and 50% Bi", "family": "dipole layers between amorphous silica and largely crystalline hafnia", "design": {"dopant": "Bi", "codopant": "B", "share": 50}, "added_cations_1e14_per_cm2": {"B": 3.63, "Bi": 3.63}, "method": "Learned potentials made this structure. NEP89 quenched the two films, and PET-MAD relaxed them, and then, with every mass set to 25 u, melted the middle of the stack at 5000 K, held it at 3200 K for 4.5 ps, cooled it to 1400 K in 9 ps and then to 100 K, and relaxed it. r²SCAN at 500 eV (PAW, Γ point, dipole correction) then relaxed it for up to 12 steps, towards 0.12 eV/Å. Atoms tagged 0 stayed where the potentials put them, and those tagged 2 moved as one body. The undoped stacks' and crystalline oxides' values were calculated beforehand in the DFT code, with the same PAW files. A threshold shift is the vacuum step of a blank, which is the same stack with a layer of HfO₂, less this stack's.", "check_against_measurements": "This method missed its check: for six elements, differences between mean shifts were 0.32 V off, where 0.25 was allowed and predicting no change gives 0.44. That supports a large change's direction, and not its size. The other quantities are unchecked. No measured shift was compared for B. No measured shift was compared for Bi.", "limits": "There is no silicon channel, gate metal or fixed charge, and the layer was put at the interface by hand. The potentials have no explicit long-range electrostatics. PET-MAD's energies favour large dipoles more than r²SCAN's do, so it probably exaggerates differences between layers. The slab's free faces can set its gap. The melt's height is fixed by an assumed volume for each oxide, which the added thickness mostly repeats.", "note": "This is one small glass. Its step scatters from glass to glass by 0.6 to 1.2 V, depending on the layer, so only the mean of many is a prediction. A state's shares are as the DFT code divides it among the atoms, and another division would give other shares.", "zero_of_the_shifts": "The blank only adds HfO₂ to HfO₂, which should shift nothing, yet its vacuum step lies 0.26 ± 0.05 V from that of the stack with no layer, for an unknown cause. So the zero of these shifts is unsure by about that much, and those from the blank were mostly more negative than the measured ones.", "threshold_shift_of_all_cells_V": {"mean": -0.601, "standard_error": 0.066, "cells": 128, "mean_from_the_stack_with_no_layer": -0.336}, "r2SCAN": {"vacuum_step_hafnia_less_silica_eV": -1.444, "slab_gap_eV": 3.642, "highest_filled_state_shares": {"Si": 0.0, "O": 0.95, "Hf": 0.05, "B": 0.0, "Bi": 0.0}, "lowest_empty_state_shares": {"Si": 0.03, "O": 0.43, "Hf": 0.04, "B": 0.0, "Bi": 0.5}, "threshold_shift_V": -0.036, "largest_force_left_eV_per_angstrom": 0.216, "dopants": {"B": {"effective_coordination_number": 3.23, "oxygen_bond_angstrom": 1.395, "share_of_its_oxygens_on_Si": 0.25, "share_of_its_oxygens_on_Hf": 0.75}, "Bi": {"effective_coordination_number": 3.86, "oxygen_bond_angstrom": 2.2, "share_of_its_oxygens_on_Si": 0.56, "share_of_its_oxygens_on_Hf": 0.5}}, "Si_O_Si_bridges": 40, "oxygens_on_one_Si": 16, "O_O_bonds": 0}, "structure_from_the_learned_potentials": {"cell_angstrom": [10.5, 10.5, 29.0], "elements": "Si O Si O O O O O O Si O O Si O O O Si O O O Si O O O Si O O O O O Si O Si Si Si Si Si Si O O O O O Si Si O O O Si O O Si O Si Si O O Si O Si O O O O Si O O O O O Si O O Hf O O O O O O O O Hf Hf O Hf O O Hf O O O O O O O O O Hf Hf Hf Hf Hf Hf Hf O Hf O O O O O Hf Hf Hf Hf O O O Hf O O O Hf O O O Hf O O O O O Hf Hf O O O O Hf O Hf O O O O O O B B O O B O Bi O O Bi Bi O B O Bi O", "tags": "00101001100001000111111100000101000011100011011011010110011001000110111021122122111211212121211222121211122111121121221122221122221212211212122111111111111111111111", "positions_angstrom": [[4.132, 8.754, 5.912], [2.688, 8.373, 5.21], [0.665, 0.623, 11.953], [7.721, 10.191, 6.274], [7.931, 0.108, 14.248], [3.812, 10.216, 6.52], [1.936, 1.716, 6.031], [1.186, 2.037, 12.558], [2.721, 7.034, 14.94], [5.612, 3.394, 6.624], [0.353, 2.418, 8.121], [10.269, 0.332, 6.627], [8.254, 7.881, 8.448], [9.514, 3.091, 10.239], [8.756, 3.938, 7.883], [3.432, 5.638, 8.331], [9.342, 2.672, 8.714], [1.487, 0.39, 10.534], [1.606, 4.53, 12.282], [2.353, 2.852, 10.356], [3.909, 7.141, 13.875], [4.571, 5.01, 10.45], [5.974, 0.979, 12.477], [1.326, 6.359, 9.85], [0.407, 1.832, 6.582], [3.043, 1.366, 8.3], [9.001, 9.326, 8.431], [4.945, 4.82, 6.201], [0.233, 7.231, 5.532], [1.126, 10.113, 13.211], [9.237, 6.753, 5.97], [3.697, 7.534, 9.936], [8.638, 3.799, 6.256], [2.546, 6.866, 8.956], [3.883, 5.871, 6.776], [1.753, 7.31, 6.058], [4.461, 6.547, 10.998], [4.935, 1.872, 11.63], [4.064, 0.888, 10.652], [9.83, 2.774, 5.755], [2.514, 5.866, 5.88], [5.71, 3.415, 8.228], [0.927, 1.094, 15.537], [10.386, 1.725, 16.638], [7.04, 8.724, 6.054], [10.061, 0.686, 17.805], [9.573, 0.47, 11.784], [8.46, 1.379, 8.236], [5.747, 4.098, 9.735], [5.866, 2.836, 10.724], [4.424, 7.41, 6.8], [1.218, 10.18, 14.812], [5.634, 8.903, 5.25], [7.407, 6.265, 10.891], [7.648, 1.503, 14.991], [9.16, 6.843, 7.593], [8.917, 5.226, 5.543], [2.694, 1.327, 9.878], [8.117, 7.438, 9.975], [3.354, 1.25, 6.732], [6.888, 8.104, 7.576], [8.419, 5.793, 12.028], [7.098, 3.296, 5.959], [4.581, 2.198, 6.22], [8.854, 0.055, 7.386], [0.238, 3.22, 17.139], [3.81, 2.73, 12.505], [1.863, 7.658, 7.677], [7.032, 5.081, 9.821], [5.997, 6.991, 11.351], [2.284, 3.116, 11.982], [8.114, 7.74, 5.308], [9.367, 1.435, 23.735], [6.806, 1.538, 18.535], [8.182, 4.8, 20.166], [6.558, 1.433, 23.785], [9.368, 4.938, 23.733], [7.327, 8.331, 16.393], [1.628, 3.184, 21.974], [4.124, 8.434, 23.736], [2.938, 8.362, 20.159], [0.134, 4.969, 19.43], [9.44, 7.748, 16.217], [0.162, 10.182, 23.362], [8.161, 3.085, 18.227], [4.356, 3.31, 19.695], [4.118, 1.44, 23.731], [3.027, 5.0, 19.982], [7.996, 1.435, 22.262], [5.611, 3.246, 18.138], [4.16, 6.683, 21.776], [4.929, 0.059, 15.182], [9.374, 8.436, 23.736], [5.52, 5.04, 19.864], [2.595, 2.812, 18.602], [4.116, 4.938, 23.737], [6.557, 4.933, 23.787], [4.153, 3.191, 21.776], [7.038, 4.81, 18.461], [5.412, 6.684, 23.362], [7.216, 8.22, 18.431], [2.747, 4.936, 22.26], [9.532, 3.247, 19.687], [9.905, 6.982, 19.603], [4.308, 6.651, 19.485], [6.878, 3.185, 21.973], [0.165, 6.684, 23.358], [7.236, 4.694, 16.286], [8.338, 8.358, 20.177], [8.33, 1.46, 20.114], [0.604, 1.926, 19.747], [9.404, 3.183, 21.779], [6.563, 6.536, 15.805], [2.097, 7.794, 16.677], [7.995, 4.935, 22.262], [4.118, 10.111, 19.476], [9.407, 10.183, 21.778], [1.309, 4.935, 23.784], [0.348, 8.996, 15.52], [9.48, 10.212, 19.466], [1.308, 1.433, 23.789], [6.565, 8.436, 23.788], [6.882, 10.184, 21.97], [5.408, 3.185, 23.36], [0.478, 6.518, 16.478], [5.971, 6.546, 17.835], [6.883, 6.686, 21.976], [5.415, 10.183, 23.36], [1.632, 10.185, 21.974], [4.158, 10.181, 21.779], [1.274, 7.243, 18.735], [9.408, 6.686, 21.776], [2.352, 9.361, 18.206], [2.751, 8.436, 22.262], [2.744, 1.435, 22.263], [5.34, 1.372, 19.898], [8.475, 6.426, 18.153], [1.634, 6.686, 21.968], [5.402, 8.513, 19.441], [0.158, 3.183, 23.362], [0.535, 8.954, 19.99], [8.0, 8.435, 22.263], [1.315, 8.433, 23.785], [8.406, 6.545, 14.929], [3.62, 6.649, 12.383], [4.346, 8.754, 13.839], [9.014, 1.98, 15.762], [2.729, 9.69, 15.343], [3.999, 9.669, 14.756], [1.904, 1.954, 19.438], [6.598, 1.247, 16.292], [9.475, 8.577, 18.052], [5.423, 0.472, 16.365], [7.348, 2.845, 14.146], [8.764, 4.279, 14.847], [4.982, 0.233, 17.621], [5.216, 6.381, 14.453], [10.486, 5.032, 10.892], [1.627, 4.801, 17.929], [7.553, 10.196, 18.498], [1.727, 8.533, 19.276], [2.799, 1.157, 20.131], [7.638, 10.211, 12.231], [3.442, 6.713, 17.667]]}, "structure_after_r2SCAN": {"cell_angstrom": [10.5, 10.5, 29.0], "elements": "Si O Si O O O O O O Si O O Si O O O Si O O O Si O O O Si O O O O O Si O Si Si Si Si Si Si O O O O O Si Si O O O Si O O Si O Si Si O O Si O Si O O O O Si O O O O O Si O O Hf O O O O O O O O Hf Hf O Hf O O Hf O O O O O O O O O Hf Hf Hf Hf Hf Hf Hf O Hf O O O O O Hf Hf Hf Hf O O O Hf O O O Hf O O O Hf O O O O O Hf Hf O O O O Hf O Hf O O O O O O B B O O B O Bi O O Bi Bi O B O Bi O", "tags": "00101001100001000111111100000101000011100011011011010110011001000110111021122122111211212121211222121211122111121121221122221122221212211212122111111111111111111111", "positions_angstrom": [[4.132, 8.754, 5.912], [2.688, 8.373, 5.21], [0.668, 0.679, 11.857], [7.721, 10.191, 6.274], [8.24, 0.369, 14.145], [3.812, 10.216, 6.52], [1.936, 1.716, 6.031], [1.144, 2.134, 12.42], [2.907, 7.398, 14.816], [5.612, 3.394, 6.624], [0.353, 2.418, 8.121], [10.269, 0.332, 6.627], [8.254, 7.881, 8.448], [9.598, 3.159, 10.225], [8.756, 3.938, 7.883], [3.432, 5.638, 8.331], [9.342, 2.672, 8.714], [1.549, 0.388, 10.495], [1.855, 4.549, 12.188], [2.516, 2.825, 10.331], [4.012, 7.54, 13.68], [4.575, 5.042, 10.451], [6.116, 0.882, 12.349], [1.319, 6.28, 9.81], [0.407, 1.832, 6.582], [3.043, 1.366, 8.3], [9.001, 9.326, 8.431], [4.945, 4.82, 6.201], [0.233, 7.231, 5.532], [1.122, 10.247, 13.152], [9.237, 6.753, 5.97], [3.656, 7.577, 9.906], [8.638, 3.799, 6.256], [2.546, 6.866, 8.956], [3.883, 5.871, 6.776], [1.753, 7.31, 6.058], [4.456, 6.595, 10.944], [5.017, 1.764, 11.587], [4.154, 0.8, 10.589], [9.83, 2.774, 5.755], [2.514, 5.866, 5.88], [5.71, 3.415, 8.228], [1.036, 1.404, 15.384], [10.45, 2.044, 16.436], [7.04, 8.724, 6.054], [10.019, 0.958, 17.522], [9.6, 0.485, 11.582], [8.46, 1.379, 8.236], [5.729, 4.093, 9.732], [5.849, 2.84, 10.721], [4.424, 7.41, 6.8], [1.352, 10.462, 14.73], [5.634, 8.903, 5.25], [7.345, 6.265, 10.866], [7.846, 1.786, 14.791], [9.16, 6.843, 7.593], [8.917, 5.226, 5.543], [2.777, 1.284, 9.867], [8.198, 7.366, 9.982], [3.354, 1.25, 6.732], [6.888, 8.104, 7.576], [8.129, 5.735, 12.165], [7.098, 3.296, 5.959], [4.581, 2.198, 6.22], [8.854, 0.055, 7.386], [0.385, 3.4, 17.21], [3.862, 2.531, 12.529], [1.863, 7.658, 7.677], [7.027, 5.063, 9.82], [5.981, 7.101, 11.197], [2.409, 3.068, 11.947], [8.114, 7.74, 5.308], [9.69, 1.644, 23.514], [7.086, 1.752, 18.321], [8.494, 5.015, 19.894], [6.882, 1.641, 23.564], [9.691, 5.146, 23.512], [7.577, 8.646, 16.302], [1.952, 3.392, 21.752], [4.447, 8.642, 23.515], [3.222, 8.567, 19.952], [0.461, 5.186, 19.218], [9.663, 7.94, 16.099], [0.486, 10.39, 23.141], [8.377, 3.321, 17.965], [4.621, 3.509, 19.464], [4.442, 1.648, 23.51], [3.319, 5.224, 19.749], [8.319, 1.643, 22.041], [5.844, 3.451, 17.897], [4.483, 6.892, 21.555], [5.244, 0.076, 15.009], [9.697, 8.644, 23.515], [5.811, 5.228, 19.629], [2.769, 3.033, 18.473], [4.439, 5.146, 23.516], [6.88, 5.142, 23.565], [4.476, 3.399, 21.555], [7.286, 5.032, 18.182], [5.736, 6.893, 23.141], [7.477, 8.463, 18.317], [3.07, 5.144, 22.039], [9.822, 3.447, 19.366], [10.184, 7.18, 19.4], [4.604, 6.865, 19.272], [7.202, 3.393, 21.752], [0.488, 6.893, 23.136], [7.316, 5.044, 15.944], [8.637, 8.526, 19.997], [8.611, 1.726, 19.896], [0.819, 1.932, 19.541], [9.728, 3.392, 21.558], [6.73, 6.928, 15.646], [2.3, 8.077, 16.572], [8.318, 5.143, 22.041], [4.407, 10.32, 19.287], [9.73, 10.391, 21.557], [1.632, 5.143, 23.562], [0.591, 9.261, 15.513], [9.794, 10.464, 19.265], [1.631, 1.642, 23.568], [6.888, 8.644, 23.566], [7.205, 10.392, 21.749], [5.731, 3.393, 23.139], [0.723, 6.747, 16.321], [6.23, 6.819, 17.692], [7.206, 6.894, 21.754], [5.738, 10.391, 23.139], [1.955, 10.393, 21.753], [4.481, 10.39, 21.558], [1.555, 7.467, 18.556], [9.731, 6.894, 21.555], [2.579, 9.629, 18.058], [3.074, 8.644, 22.041], [3.068, 1.643, 22.042], [5.614, 1.601, 19.68], [8.768, 6.657, 17.886], [1.958, 6.895, 21.747], [5.675, 8.727, 19.327], [0.482, 3.392, 23.141], [0.813, 9.156, 19.839], [8.323, 8.643, 22.042], [1.638, 8.641, 23.564], [8.553, 6.954, 14.7], [3.654, 6.755, 12.334], [4.221, 9.166, 13.421], [9.185, 2.439, 15.466], [2.921, 10.144, 15.175], [4.121, 9.984, 14.498], [2.125, 2.093, 19.252], [6.84, 1.421, 16.105], [9.756, 8.829, 17.907], [5.702, 0.589, 16.172], [7.312, 2.988, 13.869], [8.605, 4.694, 14.144], [5.245, 0.38, 17.426], [5.436, 7.012, 14.235], [10.65, 4.993, 10.949], [1.9, 5.008, 17.69], [7.774, 10.406, 18.446], [1.993, 8.757, 19.121], [3.083, 1.348, 19.922], [7.791, 10.142, 12.27], [3.732, 7.006, 17.462]]}, "run_times": ["melt and quench of 2 cells with the learned potential PET-MAD, 64 runs (164 atoms): 2,165 to 8,249 s each on 4 vCPUs (AMD EPYC, Intel Xeon).", "r²SCAN relaxation, 128 runs (164 atoms): 113 to 926 s each on 16 vCPUs (AMD EPYC, Intel Xeon).", "HSE06 single point, 4 runs (164 atoms): 850 to 1,168 s each on 16 vCPUs (Intel Xeon)."]}